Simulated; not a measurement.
{"formula": "Ba6NpO8", "space_group": "Fm-3m", "property": "relaxed structure and formation energy", "method": {"name": "r²SCAN+U (U = 1 eV on Np)", "program": "dft", "known_error": "On 18 oxides and halides of Np and Pu in our tests, each left out of the fit of its elements' energies, it missed measured formation enthalpies by 0.04 eV per atom on average, but, partly against estimated enthalpies, it put some halides 0.05 to 0.27 too low."}, "notes": ["A learned potential took the relaxation's first steps, and DFT finished it. No distortion of lower symmetry was looked for, except any that an order of spins or orbitals brings, so the crystal may be unstable against one.", "The values with spin–orbit coupling rest on a further run, with no atom moved and the spins started along c. All the others leave it out.", "The hull is built from a list of measured and predicted phases of these elements, in the same method. Most of those were relaxed by a learned potential and then loosely by DFT, which in a few left the potential's cell as it was.", "The energies of the metals with a U, and of O₂, F₂ and Cl₂, each have a shift that is fitted to measured formation enthalpies.", "A label such as O1 counts that element's sites, in the structure's order.", "The formation energy is relative to bcc Ba, Np's fitted energy and O₂'s fitted energy.", "Our list of phases has no other structure of this formula, so none was compared.", "The moments on neptunium are the spins alone, without the orbital moment, which opposes the spin and is usually as large or larger. The real moments on neptunium, and their order, may be quite different, or they may vanish.", "Neptunium has no stable isotope, so this crystal is radioactive.", "The formation energy isn't corrected for spin–orbit coupling.", "In our tests on NpO₂ and PuO₂, the gap in r²SCAN+U was 0.9 to 1.4 eV too narrow (against the measured gaps in McCleskey et al., J. Appl. Phys. 113, 013515, 2013).", "With spin–orbit coupling a gap in r²SCAN+U is usually too narrow, so it needn't be nearer the real one than the gap without.", "r²SCAN+U can choose the wrong magnetic order, or give one to a crystal that really has none."], "caution": "Some of these results are doubtful; see the notes after them.", "values": {"formation_energy_eV_per_atom": -3.018, "energy_above_hull_meV_per_atom": 19, "band_gap_eV": 1.66, "gap_is_direct": true, "least_direct_gap_eV": 1.66, "density_g_per_cm3": 6.07, "volume_Å3_per_atom": 21.69, "magnetic_order": "ferromagnetic", "kind_of_order_is_decided_in_this_method": false, "net_moment_μB_per_formula_unit": 3.0, "band_gap_with_spin_orbit_eV": 1.44, "dimensions_of_bonding": 3, "is_polar": false, "nearest_neighbours_Å": {"Np–O": 2.28, "Ba–O": 2.73}, "neighbours": {"Ba": "6 O (2 at 2.73 and 4 at 2.77 Å) [BaO₆ octahedron, angles 71 to 109°]", "Np": "6 O at 2.28 Å [NpO₆ octahedron]", "O1": "6 Ba at 2.73 Å", "O2": "1 Np at 2.28 Å and 4 Ba at 2.77 Å"}, "shortest_distances_of_other_pairs_Å": {"Ba–Ba": 3.86, "Ba–Np": 3.86}, "lowest_mixture_of_other_formulas": [{"formula": "BaO", "space_group": "Fm-3m", "share_of_atoms": 0.667, "formation_energy_eV_per_atom": -2.833, "structure_is_from": "the Materials Project"}, {"formula": "BaNpO3", "space_group": "Pnma", "share_of_atoms": 0.333, "formation_energy_eV_per_atom": -3.444, "structure_is_by_analogy": true}], "energy_above_that_mixture_meV_per_atom": 19}, "structure": {"cell": {"a": 10.918}, "sites": [["Ba", "24d", 0, 0.25, 0.25], ["Np", "4a", 0, 0, 0], ["O", "8c", 0.25, 0.25, 0.25], ["O", "24e", 0.2088, 0, 0]], "relaxed_in": "r²SCAN+U (U = 1 eV on Np)", "before_relaxation": {"source": "a calculated one from the Alexandria database", "space_group": "Fm-3m", "cell": {"a": 11.025}, "sites": [["Ba", "24d", 0, 0.25, 0.25], ["Np", "4a", 0, 0, 0], ["O", "8c", 0.25, 0.25, 0.25], ["O", "24e", 0.2026, 0, 0]]}}, "notes_on_the_results": {"notes": ["Through its 6 O, Ba shares edges with 8 Ba and 2 Np, and corners with 6 Ba (Ba–O–Ba 161 to 180°). Through its 6 O, Np shares edges with 12 Ba.", "The relaxed crystal is itself among the listed phases, one from Alexandria.", "The magnetic order is undecided, since the lowest states are too close to rank with confidence. The spins lie 7.7 Å or more apart and hardly couple, so they would be paramagnetic at all but the lowest temperatures.", "The gap depends on the order: in r²SCAN+U and on the same k-points, another state, with opposed spins and no net moment, has a gap that is 0.06 eV wider.", "Occupations of the f shells' natural orbitals, out of 1 for each spin, with U = 1 eV on Np: Np, majority 0.99 × 3, 0.14 × 3, 0.00 and minority 0.10 × 3, 0.04 × 3, 0.00. These 5f orbitals are found without spin–orbit coupling, which would mix them, so the real states are combinations of them.", "The electrons with a U may settle in several states, and this is the lowest that a search found in this cell.", "The band gap is direct, at Γ. Both edges of the gap belong to the majority spin."]}, "run_times": {"relaxation_and_ground_state": ["The learned potential PET-OMat, first guess at the structure, which DFT may not use (15 atoms): 8 s on 4 vCPUs (AMD EPYC).", "r²SCAN+U single point, 10 runs (15 atoms): from 9 s (3×3×3 k-mesh, light settings) to 43 s (5×5×5 k-mesh, spin-polarised) on 4 vCPUs (Intel Xeon), summing to 4.3 min.", "r²SCAN+U single point, 3 runs (30 atoms, spin-polarised): from 16 s to 35 s (both of those: 32 k-points, light settings) on 16 vCPUs (Intel Xeon), summing to 71 s.", "r²SCAN+U search for the lowest filling of the orbitals, 2 runs (15 atoms, 2×2×2 k-mesh, spin-polarised, light settings): 11 s to 2.7 min each on 4 vCPUs (Intel Xeon).", "r²SCAN+U relaxation (15 atoms, 4×4×4 k-mesh, spin-polarised, 6 steps): 68 s on 16 vCPUs (Intel Xeon).", "r²SCAN+U single point with band energies (15 atoms, 128 k-points, bands at 20 k-points, spin-polarised): 22 s on 16 vCPUs (Intel Xeon).", "r²SCAN+U single point with band energies, 2 runs (15 atoms, spin-polarised): 38 s (128 k-points, bands at 2 k-points) and 38 s (3×3×3 k-mesh, bands at 6 k-points) on 4 vCPUs (Intel Xeon).", "r²SCAN+U+SOC single point with band energies, 2 runs (15 atoms, 3×3×3 k-mesh): 61 s (bands at 6 k-points) and 3.3 min (with a search for the band edges over many further k-points) on 16 vCPUs (Intel Xeon).", "Together these used 2.4 vCPU-hours."]}}